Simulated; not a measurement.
{"formula": "Ni3(BO3)2", "space_group": "Pnnm", "property": "effective masses", "method": {"name": "r²SCAN+U without spin–orbit coupling or phonons, as the bare bands' conductivity masses, averaged over each edge's carriers at 300 K", "program": "The DFT code and BoltzTraP2 26.3.1"}, "notes": ["A carrier's mass is the harmonic mean over directions.", "The distance to the next band is the least at one k-point, among the states within 0.1 eV of the edge.", "The masses are averaged over magnetic domains.", "The moments are held in their order, which a real crystal may have lost at 300 K. Another order, even of nearly the same energy, can halve or double a heavy mass.", "Values are capped at 50 mₑ. A heavier mass is only rough, and the interpolation's noise can make it far too light.", "These masses can depend strongly on the U, and with the same U two codes differed by a quarter in one of our tests. Real carriers in such a crystal may hop as small polarons, which are left out.", "The remaining notes are on the crystal's structure and ground state.", "In our tests on oxides of divalent Mn or Ni, the gap in r²SCAN with a U was mostly too narrow, by up to 1.8 eV.", "r²SCAN+U can choose the wrong magnetic order, or give one to a crystal that really has none."], "caution": "Some of these results are doubtful; see the notes after them.", "structure": {"cell": {"a": 4.467, "b": 5.408, "c": 8.312}, "sites": [["Ni", "2a", 0, 0, 0], ["Ni", "4f", 0, 0.5, 0.1838], ["B", "4g", 0.4577, 0.254, 0], ["O", "4g", 0.2468, 0.6763, 0], ["O", "8h", 0.2007, 0.702, 0.3598]], "relaxed_in": "r²SCAN+U (U = 2.4 eV on Ni)", "starting_structure": "a measured one from the Crystallography Open Database"}, "values": {"electron_mass_mₑ": 18, "electron_masses_by_direction_mₑ": {"along b": 6.8, "along c": "over 50", "along a": "over 50"}, "electron_density_of_states_mass_mₑ": 20, "effective_density_of_conduction_states_at_300_K_per_cm3": 2.3e+21, "distance_to_the_next_conduction_band_of_its_spin_eV": 0.0, "hole_mass_mₑ": 4.4, "hole_masses_by_direction_mₑ": {"along c": 3.4, "along a": 3.7, "along b": 9.3}, "hole_density_of_states_mass_mₑ": 4.2, "effective_density_of_valence_states_at_300_K_per_cm3": 2.1e+20, "distance_to_the_next_valence_band_of_its_spin_eV": 0.02}, "ground_state": {"method": "r²SCAN+U", "program": "dft", "energy_above_hull_meV_per_atom": 0, "magnetic_order": "antiferromagnetic"}, "notes_on_the_results": {"notes": ["Electrons: 6.78 mₑ along b, 78 along c and 220 along a, with a harmonic mean of 18.2. Their density-of-states mass, with all bands and valleys, is 20.2 mₑ. Two bands of one spin meet at the edge.", "The magnetic cell is twice as large as the crystal's primitive cell. That folds the bands, so the next band can be the same one, brought from another wavevector."], "on_the_method": {"known_error": "We have no test on magnets or on bands as narrow as its electrons' and holes', whose masses depend strongly on the functional and the U, and whose real carriers often hop as small polarons."}}, "run_times": {"this_property": ["r²SCAN+U single point with band energies, 6 runs (44 atoms, 120 k-points, spin-polarised): from 2.0 min to 5.0 min (both of those: bands at 160 k-points) on 16 vCPUs, summing to 20 min.", "r²SCAN+U single point with band energies, 3 runs (44 atoms, 120 k-points, spin-polarised): from 15 s (bands at 1 k-point) to 26 s (bands at 145 k-points) on one H100 GPU, summing to 67 s.", "BoltzTraP2, band interpolation and Boltzmann transport (44 atoms, 32 bands, 360 irreducible k-points): 11 s on 4 vCPUs (AMD EPYC).", "Together these used 5.5 vCPU-hours and 67 s of an H100."]}}